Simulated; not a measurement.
{"formula": "K2Ca3Si3O10", "space_group": "C2/c", "property": "lattice thermal conductivity", "of": {"temperature_K": 600}, "method": {"name": "the phonons' Boltzmann equation with three-phonon, four-phonon and isotope scattering, and wave-like tunnelling between branches, on forces from r²SCAN", "program": "The DFT code, phono3py 4.13 and FourPhonon 1.3, with our own scripts for the force constants", "known_error": "In our tests near 300 K, some in PBEsol, crystals that were too anharmonic for this method or had imaginary modes came out at 0.3 to 4 times the measured value."}, "notes": ["The crystal is taken as perfectly ordered, and any mixing of its elements on one kind of site, as in a solid solution, would usually lower the conductivity, and greatly if their masses differ widely.", "An element's sites are numbered in the order in which the structure lists them.", "Wavevectors q are in the reciprocal axes of the conventional cell.", "The remaining notes are on the crystal's structure and ground state.", "The gap in r²SCAN is typically 20 to 30% too narrow, by our tests."], "caution": "Some of these results are doubtful; see the notes after them.", "structure": {"cell": {"a": 10.35, "b": 10.584, "c": 9.818, "beta": 118.19}, "sites": [["K", "8f", 0.1462, 0.124, 0.0111], ["Ca", "4e", 0, 0.1309, 0.25], ["Ca", "8f", 0.1077, 0.3812, 0.4842], ["Si", "4e", 0, 0.6596, 0.25], ["Si", "8f", 0.2168, 0.1366, 0.7094], ["O", "8f", 0.0586, 0.4157, 0.9088], ["O", "8f", 0.1169, 0.3141, 0.2237], ["O", "8f", 0.1312, 0.2461, 0.7601], ["O", "8f", 0.1431, 0.1437, 0.52], ["O", "8f", 0.1893, 0.0022, 0.7697]], "relaxed_in": "r²SCAN", "starting_structure": "a calculated one from the Materials Project"}, "values": {"conductivity_W_per_m_K": null}, "ground_state": {"method": "r²SCAN", "program": "dft", "energy_above_hull_meV_per_atom": 0, "magnetic_order": "none"}, "notes_on_the_results": {"notes": ["The conductivity isn't settled, since at 600 K the calculated widths of its phonons are on average 8.5% of their frequencies, and we trust this perturbation theory only up to 8%. Without four-phonon scattering, whose calculated rates are unsure once they are so high, the mean width would be 5.2%. The fitted force constants give no imaginary phonon.", "The solution itself came to 1.19 W/(m K), as a mean over directions. That and the figures below may be far off, and count as no values. In our tests, crystals that were too anharmonic mostly came out at 0.4 to 0.9 times their measured conductivities, but CuI at 4 times. The force constants were fitted to the forces in 70 randomly displaced supercells, with Born charges found by perturbation theory with r²SCAN.", "By direction, the solution came to 1.41 W/(m K) along a, 1.08 along b and 1.20 along c, and its principal values are 1.07, 1.08 and 1.42. The lowest lies 9° from the normal to a and b.", "The heat capacity is 2.83 MJ/(m³ K). In displacements as large as classical thermal motion's, the cubic forces are 21% of the harmonic ones. The strongest bonds set that figure, which says little of a loosely held atom. Over all the modes, most of which carry little heat, the phonons' widths are on average 8.5% of their frequencies, and would be 5.2% without four-phonon scattering. Four-phonon collisions make 29% of the scattering of those that carry the heat.", "Half of the heat is carried by phonons below 91 cm⁻¹, and nine tenths below 498, in a spectrum that reaches 1087 and whose widest gap runs from 678 to 843. Half is carried by free paths of over 0.93 nm, in modes that hold 1.5% of the heat capacity. Half is carried by phonons that are faster than 2.4 km/s, and half by those that live longer than 0.47 ps. These medians follow whichever modes still carry the heat, so more scattering can raise them.", "By frequency, in steps of 100 cm⁻¹ from zero, the shares of the heat are 51, 16, 10, 4, 8, 2, 1, 0, 1 and 3%, with 3% above 1000. By branch, counted from the lowest at each wavevector, the first 6 carry 14, 26, 9, 1, 1 and 1%, and the other 102 together 48%.", "These are the 8 modes with the largest shares of the heat on this mesh of 90 wavevectors, each with its number of equivalent wavevectors, its frequency, speed and lifetime, and their joint share: branch 2 at q = (1/3, 0, −1/5), ×2, 47 cm⁻¹, 4.1 km/s, 4.2 ps, 7.5%; branch 3 at q = (0, 0, 1/5), ×2, 53 cm⁻¹, 6.7 km/s, 2.2 ps, 6.4%; branch 2 at q = (0, 1/3, 0), ×2, 46 cm⁻¹, 3.9 km/s, 2.7 ps, 4.4%; branch 2 at q = (0, 1/3, 1/5), ×4, 51 cm⁻¹, 4.0 km/s, 1.1 ps, 2.7%; branch 1 at q = (1/3, 0, 0), ×2, 45 cm⁻¹, 3.6 km/s, 1.9 ps, 2.4%; branch 1 at q = (0, 0, 1/5), ×2, 28 cm⁻¹, 3.8 km/s, 2.5 ps, 2.3%; branch 2 at q = (1/3, 1/3, 0), ×4, 63 cm⁻¹, 3.2 km/s, 1.3 ps, 2.2%; branch 1 at q = (1/3, 1/3, 0), ×4, 61 cm⁻¹, 3.7 km/s, 1.0 ps, 2.2%. The modes nearest Γ also stand for the longer waves that the mesh misses, so their shares, and those of the lowest frequencies, depend on the mesh. The four-phonon rates are sampled at random, so the lifetime and share of a mode that is scattered mostly that way can be far off.", "It would be 18% higher without four-phonon scattering, the same with one isotope of each element, and the same by relaxation times, which treat every collision as resisting the flow. Tunnelling between modes gives 68% of it, or 0.81 W/(m K), which is left out of the shares of the heat above. Our own correction for the longest sound waves, which phono3py's mesh samples poorly, gives 5% of the conductivity. In grains of 100 nm, whose walls scatter every phonon, it is 1.17 W/(m K), or 98% as much. That includes 0.81 W/(m K) of tunnelling, which was calculated again with the walls' scattering added to the modes' widths. Of the heat in those grains, tunnelling aside, half is carried below 102 cm⁻¹ and nine tenths below 504, and the lowest three branches carry 46%. With tunnelling, the conductivity within such a grain is 1.39 W/(m K) along a, 1.07 along b and 1.17 along c. Tunnelling isn't calculated again for the mean values without four-phonon scattering and with one isotope of each element, but is held at 0.81 W/(m K).", "By the fitted force constants, the lowest optical mode at Γ is 82 cm⁻¹, with 44% of its kinetic energy on O (19% on O3 and 16% on O2), 25% on Ca (24% on Ca2), 17% on K and 14% on Si (10% on Si1); and the lowest mode of the waves that double the cell, at q = (0, 0, 1/2), is 59 cm⁻¹, with 39% of its kinetic energy on O (11% on O2 and 11% on O3), 31% on Ca (25% on Ca2), 16% on Si and 14% on K. A mode can be low because its atoms are heavy, so these shares needn't show which atom is held most loosely.", "At 600 K its phonons are strongly damped. Heat then also shifts their frequencies, which is left out, and can change the value by a third or more.", "A separate calculation of its harmonic spectrum, by frozen waves, found no imaginary mode at its own wavevectors."]}, "run_times": {"this_property": ["Drawing of randomly displaced supercells: 4 s on 4 vCPUs (AMD EPYC).", "r²SCAN single point, 74 runs: from 11 s (144 atoms, 2 k-points) to 48 s (180 atoms, 4 k-points) on 16 vCPUs, summing to 27 min.", "r²SCAN DFPT permittivity and Born charges with their ground state (36 atoms, 3×3×3 k-mesh, further k-points of its own for the field's response): 35 s on 16 vCPUs (AMD EPYC).", "phono3py and FourPhonon, phonon Boltzmann transport with three-phonon scattering and randomly sampled four-phonon processes, after a fit of force constants to given forces (36 atoms, 90 three-phonon q-points): 18 min on 16 vCPUs (AMD EPYC).", "Together these used 12 vCPU-hours."]}}